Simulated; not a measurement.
{"formula": "AgTiMoO6", "space_group": "P1", "property": "band gap", "method": {"name": "HSE06, without phonons or spin–orbit coupling", "program": "dft", "known_error": "We have no test on such magnets, and in our tests on 44 magnetic insulators of 3d metals HSE06 missed the measured gap by 0.7 eV on average."}, "notes": ["Whether the gap is direct is judged in the zone of the magnetic cell, which is twice as large as the crystal's primitive cell and folds its bands.", "The remaining notes are on the crystal's structure and ground state.", "r²SCAN can choose the wrong magnetic order, or give one to a crystal that really has none."], "structure": {"cell": {"a": 4.776, "b": 5.063, "c": 5.097, "alpha": 117.47, "beta": 93.74, "gamma": 93.27}, "sites": [["Ag", "1a", 0, 0, 0], ["Ti", "1a", 0.5609, 0.6694, 0.3376], ["Mo", "1a", 0.4619, 0.331, 0.6593], ["O", "1a", 0.2795, 0.5983, 0.6009], ["O", "1a", 0.283, 0.9848, 0.3486], ["O", "1a", 0.2957, 0.3365, 0.9819], ["O", "1a", 0.7276, 0.6511, 0.0103], ["O", "1a", 0.7292, 0.0171, 0.6588], ["O", "1a", 0.7302, 0.3943, 0.4165]], "relaxed_in": "r²SCAN", "starting_structure": "a calculated one from the Alexandria database"}, "values": {"band_gap_eV": 1.77, "gap_type": "indirect", "least_direct_gap_eV": 1.88, "sizes_of_the_largest_moments_within_atomic_spheres_μB": {"Ag": 0.52}}, "ground_state": {"method": "r²SCAN", "program": "dft", "energy_above_hull_meV_per_atom": 82, "band_gap_eV": 0.53, "magnetic_order": "antiferromagnetic"}, "run_times": {"this_property": ["HSE06 single point with band energies (18 atoms, 32 k-points, bands at 11 k-points, spin-polarised): 61 s on 16 vCPUs (AMD EPYC)."]}}